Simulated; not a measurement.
{"formula": "Ag7AsS6", "space_group": "P2_13", "property": "relaxed structure and ground state", "method": {"name": "B3LYP", "program": "dft", "in_general": "The crystal is relaxed with density functional theory in a plane-wave PAW code, using B3LYP, a hybrid functional that was fitted to molecules, with a fifth of exact exchange, with spin. DFT starts from a learned potential's guess (PET-MAD or PET-OMat) where that lies near the starting structure, and from the starting structure too where the guess goes far. A few collinear magnetic orders are tried wherever a moment survives, and the relaxation keeps the starting symmetry unless such an order lowers it. All this is at 0 K, for perfectly ordered crystals, without zero-point energy, spin–orbit coupling, a Hubbard U or long-range dispersion forces. Here r²SCAN relaxes each crystal first and searches its magnetic orders. B3LYP then relaxes it again on a coarser k-mesh, and its energy is corrected to the usual mesh by the change that r²SCAN shows between the two. In HSE06, where we tested it, that leaves an error of about 2 meV per atom in an insulator, and up to 20 in a metal. Where both functionals give a crystal no moments and a gap of over 0.15 eV, and r²SCAN shows that the coarser mesh displaces its structure, that is corrected in the same way."}, "values": {"volume_Å3_per_atom": 23.16, "density_g_per_cm3": 5.24, "formation_energy_eV_per_atom": -0.178, "band_gap_eV": 1.83, "least_direct_gap_eV": 1.83, "magnetic_order": "none"}, "structure": {"cell": {"a": 10.905}, "sites": [["Ag", "4a", 0.3621, 0.3621, 0.3621], ["Ag", "12b", 0.0223, 0.2752, 0.0041], ["Ag", "12b", 0.0703, 0.8938, 0.7405], ["As", "4a", 0.7425, 0.7425, 0.7425], ["S", "4a", 0.2338, 0.2338, 0.2338], ["S", "4a", 0.4914, 0.4914, 0.4914], ["S", "4a", 0.8607, 0.8607, 0.8607], ["S", "12b", 0.1385, 0.1214, 0.8672]], "relaxed_in": "B3LYP", "starting_structure": "a measured one from the Crystallography Open Database", "before_relaxation": {"space_group": "P2_13", "cell": {"a": 10.475}, "sites": [["Ag", "4a", 0.354, 0.354, 0.354], ["Ag", "12b", 0.009, 0.2733, 0.0185], ["Ag", "12b", 0.0746, 0.9034, 0.7349], ["As", "4a", 0.7527, 0.7527, 0.7527], ["S", "4a", 0.2202, 0.2202, 0.2202], ["S", "4a", 0.4868, 0.4868, 0.4868], ["S", "4a", 0.8736, 0.8736, 0.8736], ["S", "12b", 0.1234, 0.1279, 0.8575]]}}, "measured": ["Measured at an unlisted temperature: a = 10.475 Å (Pertlik, Journal of Solid State Chemistry, 1994; COD 9012202). The relaxed volume is 12.8% larger. In the measured cell, the relaxed fractional coordinates put every atom within 0.25 Å of its measured place."], "notes_on_the_results": {"notes": ["Relaxed Ag₇AsS₆: space group P2_13, 56 atoms in the primitive cell, 23.16 Å³ per atom, 5.24 g/cm³", "Neighbours: Ag1 has 2 S at 2.42 and 2.44 Å (180° apart) and 3 Ag at 3.18 Å. Ag2 has 3 S (1 at 2.55, 1 at 2.58 and 1 at 2.59 Å) and 2 Ag at 3.12 and 3.13 Å [distorted AgS₃ trigonal plane]. Ag3 has 4 S at 2.55 to 2.95 Å and 3 Ag (1 at 3.12, 1 at 3.13 and 1 at 3.18 Å) [AgS₄, with angles of 96 to 131°]. As has 4 S (3 at 2.20 and 1 at 2.23 Å) [AsS₄ tetrahedron]. S1 has 4 Ag (1 at 2.42 and 3 at 2.55 Å). S2 has 7 Ag (1 at 2.44, 3 at 2.55 and 3 at 2.95 Å). S3 has 1 As at 2.23 Å and 3 Ag at 2.66 Å. S4 has 1 As at 2.20 Å and 3 Ag (1 at 2.58, 1 at 2.59 and 1 at 2.94 Å).", "Formation energy: −0.178 eV per atom, from fcc Ag (space group Fm-3m), grey As (space group R-3m) and orthorhombic S₈ (space group Fddd).", "Magnetism: no moments.", "r²SCAN had relaxed the crystal to 20.73 Å³ per atom.", "Band gap (B3LYP): 1.83 eV, direct, at Γ. On this structure r²SCAN's gap is 0.85 eV, and direct."]}, "run_times": {"this_calculation": ["The learned potential PET-MAD, first guess at the structure, which DFT may not use (56 atoms): 13 s on 4 vCPUs (AMD EPYC).", "r²SCAN single point, 3 runs (56 atoms): from 19 s (32 k-points) to 2.1 min (3×3×3 k-mesh, spin-polarised) on 16 vCPUs, summing to 3.0 min.", "r²SCAN single point (56 atoms, 4 k-points): 22 s on 4 vCPUs (AMD EPYC).", "r²SCAN relaxation (56 atoms, 3×3×3 k-mesh, 4 steps): 74 s on 16 vCPUs (Intel Xeon).", "B3LYP single point, 2 runs (56 atoms, 4 k-points): 73 to 84 s each on 32 vCPUs (Intel Xeon).", "B3LYP single point (56 atoms, 4 k-points): 2.6 min on 32 vCPUs (AMD EPYC).", "B3LYP relaxation (56 atoms, 4 k-points, 7 steps): 2.1 min on 32 vCPUs (Intel Xeon).", "r²SCAN single point with band energies, 3 runs (56 atoms, 3×3×3 k-mesh): from 86 s (bands at 31 k-points) to 3.1 min (bands at 30 k-points) on 16 vCPUs, summing to 6.8 min.", "B3LYP single point with band energies (56 atoms, 4 k-points, bands at 1 k-point): 1.8 min on 32 vCPUs (Intel Xeon).", "Together these used 7.9 vCPU-hours."]}}